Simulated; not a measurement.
{"material": "amorphous Hf₅₀Ta₅₀ oxide", "family": "optical oxide films and glasses", "design": {"base": "Ta", "second": "Hf", "second_percent": 50, "third": null, "third_percent": 0, "fourth": null, "fourth_percent": 0}, "nominal_atomic_percent": {"Hf": 15.38, "O": 69.23, "Ta": 15.38}, "method": "One cell of this glass, which learned potentials quenched from the melt and DFT then relaxed. One cell's values scatter about the glass's. Springs kept the hot anions from pairing. So fast a quench leaves more disorder than a real glass has, and the composition may really crystallise or unmix. VASP then calculated the cells in r²SCAN+rVV10 at one k-point, without spin. A cell counts as relaxed if no force is over 0.15 eV/Å. A learned potential proposes how the ions follow a strain or a field, and directions in which it slides are pinned. That can leave one cell's modulus a fifth too high. The moduli are Voigt's averages, an upper bound. Neighbours are counted within 1.32 times the cation's usual distance to its three nearest anions, and their means are over the cations. The mean bond length averages each kind of bond's median. The formation energy is from the elements' crystals and molecules, whose runs had their own cutoff and k-meshes, with no correction. The electrons' responses are plain r²SCAN's. The spectrum is of independent electrons on a finer mesh, with the empty bands raised by HSE06's shift. Tauc's line is fitted where α is 30,000 to 200,000 per cm, and no gap is given where it ends well below the cells' lowest transitions. The index is at 633 nm, from ε∞ in a finite field, with that spectrum's dispersion.", "check_against_measurements": {"summary": "Against measurements on dense films and bulk glasses of oxides and oxynitrides, this method's mean error, and its root-mean-square error in a change, were: density 1% low and 5% (45 cases); Young's modulus 18% low and 21% (29 cases); index 1% high and 3% (34 cases); dielectric constant κ 3% low and 37% (76 cases); Tauc gap 13% low and 23% (31 cases, and 1 with no value). Over amorphous materials of all sorts, they were 1% high and 2% for 50 bond lengths, and 1% high and 13% for 53 coordination numbers. No formation energy or thermal conductivity was compared.", "properties": {"density": {"bar": "met", "least_change_taken_as_resolved": "12%"}, "Young's modulus": {"bar": "missed, with an error in a change of 21% (23% among films), against a bar of 11% and 64% for predicting no change", "least_change_taken_as_resolved": "26%"}, "refractive index": {"bar": "missed, with an error in a change of 4.1% among films, against a bar of 3.5% and 19% for predicting no change", "least_change_taken_as_resolved": "7%"}, "dielectric constant κ": {"bar": "missed, with an error in a change of 37% (45% among films), against a bar of 15% and 90% for predicting no change", "least_change_taken_as_resolved": "57%"}, "Tauc gap": {"bar": "missed, with an error in a change of 23%, against a bar of 9% and 39% for predicting no change", "least_change_taken_as_resolved": "26%"}, "mean bond length": {"bar": "missed, with an error in a change of 2.7% among films, against a bar of 2% and 22% for predicting no change", "least_change_taken_as_resolved": "4%"}, "mean coordination number": {"bar": "missed, with an error in a change of 13% (15% among films), against a bar of 10% and 69% for predicting no change", "least_change_taken_as_resolved": "17%"}}}, "atoms_in_the_cell": {"Hf": 16, "O": 72, "Ta": 16}, "density_g_per_cm3": 8.642, "youngs_modulus_gpa": 138.672, "mean_coordination": 6.25, "mean_bond_length_angstrom": 2.044, "formation_energy_ev_per_atom": -3.356, "bulk_modulus_gpa": 128.076, "shear_modulus_gpa": 52.546, "failures": [], "structure_from_the_learned_potential": {"cubic_cell_side_angstrom": 11.012, "positions_angstrom": {"Hf": [[6.177, 7.258, 0.139], [2.735, 9.184, 10.851], [6.529, 1.646, 7.999], [6.99, 10.813, 5.374], [4.317, 7.88, 8.217], [2.232, 8.292, 5.551], [5.29, 3.521, 0.749], [2.278, 0.901, 1.91], [10.756, 7.987, 8.619], [7.753, 9.479, 8.267], [7.874, 7.046, 6.457], [2.937, 2.04, 9.967], [3.287, 5.871, 10.673], [3.936, 6.94, 2.63], [0.745, 6.472, 2.448], [0.214, 0.193, 9.425]], "O": [[8.223, 0.703, 6.788], [8.79, 7.708, 8.183], [5.19, 0.019, 4.312], [10.025, 7.686, 10.65], [6.245, 8.021, 7.785], [3.217, 1.319, 3.606], [0.542, 2.191, 10.203], [5.006, 6.556, 9.599], [3.669, 2.088, 0.918], [6.604, 3.138, 10.369], [10.281, 1.208, 4.902], [4.054, 7.786, 0.63], [5.748, 2.589, 2.905], [7.795, 9.157, 6.234], [2.203, 0.468, 8.539], [0.418, 10.687, 2.312], [0.97, 2.342, 2.478], [7.433, 4.089, 1.674], [5.066, 5.513, 1.054], [6.362, 5.715, 6.2], [9.389, 3.069, 3.053], [9.82, 3.648, 5.583], [10.179, 7.838, 2.433], [9.378, 4.174, 10.248], [2.04, 0.265, 10.953], [5.831, 10.791, 7.277], [1.438, 4.961, 10.465], [2.616, 7.435, 9.509], [6.951, 9.528, 3.732], [2.038, 3.16, 8.455], [8.098, 1.402, 1.072], [3.541, 10.201, 1.711], [10.921, 0.978, 7.57], [1.334, 2.618, 5.322], [4.618, 1.404, 8.99], [10.608, 3.461, 7.82], [1.321, 8.286, 1.191], [10.923, 5.834, 8.499], [3.771, 7.017, 6.341], [7.118, 8.913, 10.344], [8.396, 2.573, 8.276], [8.638, 9.487, 1.5], [4.807, 5.752, 3.864], [9.412, 9.419, 4.159], [4.072, 9.635, 9.271], [7.854, 6.978, 4.355], [3.482, 9.454, 6.731], [8.501, 5.206, 7.541], [10.325, 5.331, 1.457], [6.15, 10.682, 1.291], [7.915, 6.858, 1.457], [0.487, 4.927, 3.745], [0.837, 9.311, 9.932], [3.896, 3.921, 10.314], [1.278, 9.941, 4.905], [1.375, 4.954, 6.338], [4.055, 8.621, 3.828], [2.498, 5.874, 1.612], [0.979, 8.046, 7.018], [7.425, 0.27, 9.443], [7.441, 5.786, 10.262], [3.896, 3.677, 4.995], [3.859, 4.58, 7.25], [6.116, 1.878, 5.835], [6.157, 3.662, 7.935], [2.054, 7.136, 3.868], [3.564, 1.523, 6.413], [7.825, 0.993, 3.937], [5.954, 8.053, 2.147], [9.828, 9.877, 8.5], [9.88, 10.722, 10.932], [9.855, 6.692, 5.894]], "Ta": [[10.796, 10.588, 4.072], [2.509, 3.385, 6.649], [5.127, 9.802, 2.791], [3.808, 0.041, 7.673], [9.682, 1.998, 6.764], [10.536, 9.001, 0.785], [4.699, 2.001, 4.504], [8.639, 5.222, 0.789], [0.194, 3.965, 9.593], [7.715, 10.674, 0.247], [7.569, 4.273, 8.92], [0.13, 3.145, 3.926], [4.661, 5.45, 5.725], [10.538, 5.198, 6.697], [7.78, 2.288, 2.647], [8.147, 8.166, 3.027]]}}, "structure_relaxed_by_dft": {"cubic_cell_side_angstrom": 10.987, "positions_angstrom": {"Hf": [[6.173, 7.243, 0.134], [2.736, 9.169, 10.838], [6.512, 1.648, 7.981], [6.988, 10.777, 5.363], [4.299, 7.854, 8.188], [2.238, 8.269, 5.521], [5.284, 3.518, 0.769], [2.274, 0.901, 1.903], [10.745, 7.952, 8.606], [7.756, 9.458, 8.262], [7.856, 7.04, 6.446], [2.941, 2.046, 9.947], [3.288, 5.85, 10.642], [3.928, 6.914, 2.616], [0.75, 6.45, 2.431], [0.221, 0.2, 9.395]], "O": [[8.207, 0.691, 6.784], [8.775, 7.68, 8.181], [5.185, 0.017, 4.312], [10.002, 7.656, 10.626], [6.229, 8.005, 7.763], [3.175, 1.268, 3.623], [0.519, 2.171, 10.172], [5.006, 6.538, 9.567], [3.662, 2.087, 0.933], [6.591, 3.133, 10.344], [10.261, 1.236, 4.873], [4.054, 7.762, 0.617], [5.706, 2.567, 2.92], [7.788, 9.129, 6.231], [2.194, 0.49, 8.521], [0.409, 10.642, 2.284], [0.958, 2.338, 2.469], [7.361, 4.083, 1.682], [5.052, 5.513, 1.056], [6.366, 5.692, 6.178], [9.343, 3.108, 3.038], [9.779, 3.652, 5.566], [10.161, 7.816, 2.432], [9.34, 4.154, 10.216], [2.044, 0.267, 10.923], [5.815, 10.765, 7.261], [1.449, 4.933, 10.449], [2.609, 7.416, 9.479], [6.922, 9.487, 3.737], [2.027, 3.173, 8.455], [8.097, 1.419, 1.073], [3.529, 10.166, 1.696], [10.895, 0.964, 7.539], [1.326, 2.632, 5.31], [4.61, 1.407, 8.972], [10.591, 3.452, 7.789], [1.334, 8.256, 1.19], [10.905, 5.811, 8.49], [3.778, 7.008, 6.313], [7.112, 8.899, 10.327], [8.372, 2.572, 8.256], [8.618, 9.462, 1.497], [4.8, 5.725, 3.849], [9.367, 9.411, 4.143], [4.058, 9.619, 9.242], [7.86, 6.942, 4.345], [3.476, 9.434, 6.699], [8.49, 5.197, 7.513], [10.314, 5.316, 1.43], [6.141, 10.68, 1.302], [7.897, 6.833, 1.45], [0.464, 4.939, 3.758], [0.839, 9.293, 9.926], [3.901, 3.907, 10.299], [1.242, 9.903, 4.903], [1.391, 4.966, 6.33], [4.039, 8.6, 3.82], [2.496, 5.851, 1.599], [1.022, 8.018, 7.023], [7.402, 0.281, 9.416], [7.434, 5.776, 10.239], [3.868, 3.669, 4.989], [3.852, 4.586, 7.251], [6.11, 1.873, 5.822], [6.125, 3.66, 7.901], [2.057, 7.106, 3.848], [3.56, 1.52, 6.4], [7.824, 0.977, 3.924], [5.948, 8.038, 2.136], [9.824, 9.847, 8.474], [9.843, 10.697, 10.898], [9.851, 6.72, 5.899]], "Ta": [[10.759, 10.573, 4.049], [2.501, 3.386, 6.639], [5.124, 9.783, 2.786], [3.805, 0.027, 7.668], [9.656, 1.998, 6.744], [10.516, 8.98, 0.785], [4.657, 1.972, 4.524], [8.614, 5.189, 0.789], [0.191, 3.959, 9.568], [7.717, 10.673, 0.249], [7.545, 4.269, 8.89], [0.107, 3.146, 3.914], [4.66, 5.431, 5.711], [10.515, 5.194, 6.668], [7.736, 2.296, 2.654], [8.123, 8.134, 3.011]]}}, "run_times": ["melt and quench on the learned potential PET-MAD-S 1.6, 6 runs (104 atoms): 3,476 to 8,407 s each on 4 vCPUs (AMD EPYC, Intel Xeon).", "r²SCAN+rVV10 relaxation in VASP, 6 runs (104 atoms): 441 to 1,203 s each on 16 vCPUs (AMD EPYC, Intel Xeon).", "r²SCAN response to a field in VASP, 4 runs (104 atoms): 1,028 to 2,195 s each on 16 vCPUs (AMD EPYC, Intel Xeon).", "r²SCAN+rVV10 force constants in VASP, 4 runs (104 atoms): 610 to 829 s each on 16 vCPUs (AMD EPYC, Intel Xeon).", "r²SCAN+rVV10 elastic constants in VASP, 6 runs (104 atoms): 744 to 1,402 s each on 16 vCPUs (AMD EPYC, Intel Xeon).", "HSE06 levels in VASP, 4 runs (104 atoms): 183 to 385 s each on 16 vCPUs (AMD EPYC, Intel Xeon).", "r²SCAN optical spectrum in VASP, 4 runs (104 atoms): 587 to 793 s each on 16 vCPUs (AMD EPYC, Intel Xeon)."]}